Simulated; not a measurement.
{"formula": "Zr2CoP", "space_group": "Amm2", "property": "altermagnetism and spin splitting", "method": {"name": "r²SCAN", "program": "dft", "known_error": "Its classing of a given order agreed with a second analysis for all 137 antiferromagnets in our tests, so it is as sure as the calculated order and structure."}, "notes": ["The remaining notes are on the crystal's structure and ground state.", "r²SCAN puts the magnetic metals Cr, Fe and Co too low in energy beside many of their compounds, so one that has been made can seem unstable, most of all where that element is among its competing phases.", "A non-collinear magnetic order, of which none was calculated, may be lower.", "r²SCAN can give a metal moments that are too large, or that the real one lacks, and can choose the wrong order."], "caution": "The crystal's structure or ground state is in some doubt; see the notes after the results.", "structure": {"cell": {"a": 3.704, "b": 3.681, "c": 9.858}, "sites": [["Zr", "2a", 0, 0, 0], ["Zr", "2b", 0.5, 0, 0.2866], ["Co", "2a", 0, 0, 0.7252], ["P", "2b", 0.5, 0, 0.5727]], "relaxed_in": "r²SCAN", "starting_structure": "a calculated one from the Alexandria database"}, "values": {"is_altermagnet": false, "largest_spin_moment_within_a_sphere_μB": 1.31}, "ground_state": {"method": "r²SCAN", "program": "dft", "energy_above_hull_meV_per_atom": 22, "magnetic_order": "antiferromagnetic"}, "notes_on_the_results": {"notes": ["In the calculated order, spins are opposed in all of the Co–Co pairs at 3.68 Å and in all at 3.70 Å. The real crystal's pattern can be another.", "It isn't an altermagnet, since a translation takes one spin's atoms to the other's, which makes the two spins' bands the same at every k-point. None of the orders that were searched is one.", "The remaining notes are on the crystal's structure and ground state.", "Another structure of this formula, one from the Materials Project in space group P2_1/m, lies 11 meV per atom below the crystal.", "Against the structure on which the magnetic orders were first compared, the lowest one's relaxation strains the crystal by up to 1.2% and shifts atoms by up to 0.05 Å."]}}